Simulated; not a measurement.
{"formula": "CsNi(SeO4)2", "space_group": "R-3", "property": "Bader charges", "method": {"name": "r²SCAN+U (U = 2.4 eV on Ni), with Bader's analysis of the density", "program": "our DFT code", "known_error": "In our tests on over 100 crystals, our DFT code's and VASP's mean charges of an element differed by 0.01 e in the median, and by about 0.3 e at most, in perchlorates, where our DFT code's match a calculation with all the electrons."}, "notes": ["Sites are numbered by element in the order of the structure's list, and are given only where an element's atoms differ by 0.05 e or more.", "A range is over the atoms of one site, which the magnetic order or its distortion makes unlike.", "A Bader charge is not an oxidation state: in a salt it's usually smaller, and in an alloy it also counts how the atoms share the space.", "Our own script averages the atoms' charges, and gives any maximum of the density on a bond between two like atoms of a non-metal or metalloid to those atoms.", "The remaining notes are on the crystal's structure and ground state.", "In our tests on oxides, the gap in r²SCAN with a U missed measured ones by 0.5 eV on average, and was about as often too wide as too narrow.", "r²SCAN+U can choose the wrong magnetic order, or give one to a crystal that really has none."], "caution": "The crystal's structure or ground state is in some doubt; see the notes after the results.", "structure": {"cell": {"a": 4.912, "c": 27.463}, "sites": [["Cs", "3a", 0, 0, 0], ["Ni", "3b", 0, 0, 0.5], ["Se", "6c", 0, 0, 0.2272], ["O", "6c", 0, 0, 0.2862], ["O", "18f", 0.0013, 0.3577, 0.1243]], "relaxed_in": "r²SCAN+U (U = 2.4 eV on Ni)", "starting_structure": "a calculated one from the Alexandria database"}, "values": {"mean_charges_e": {"Cs": 0.92, "Ni": 1.59, "Se": 2.95, "O": -1.05}, "charges_of_unlike_sites_e": {"O1": -1.11, "O2": {"from": -1.07, "to": -1.01}}, "mean_basin_volumes_Å3": {"Cs": 37.3, "Ni": 7.6, "Se": 8.4, "O": 15.4}}, "ground_state": {"method": "r²SCAN+U", "program": "our DFT code", "energy_above_hull_meV_per_atom": 57, "magnetic_order": "antiferromagnetic", "kind_of_order_is_decided_in_this_method": false}, "notes_on_the_results": {"notes": ["The basins leave out 3% of the cell, where the density is under 0.001 electrons per bohr³.", "The remaining notes are on the crystal's structure and ground state.", "The magnetic order is undecided, since the lowest states are too close to rank with confidence.", "A distortion to a lower symmetry strains the crystal by up to 2.5% and shifts atoms by up to 0.10 Å, which is averaged out in the structure that is given."]}, "run_times": {"this_property": ["Our DFT code, r²SCAN+U single point with Bader charges (24 atoms, 120 k-points, spin-polarised): 34 s on 16 vCPUs (AMD EPYC)."]}}